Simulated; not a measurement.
{"formula": "Ba2Ca3Al5Si5", "space_group": "P-6m2", "property": "electric field gradients and quadrupole couplings", "method": {"name": "r²SCAN", "program": "dft", "known_error": "In our tests on 74 crystals, 83 quadrupole couplings of various elements lay typically 10% from the measured ones, and within 25% four times in five, though small ones can be far off."}, "notes": ["The gradients are for atoms at rest. Vzz is the tensor's principal value of largest size. A coupling is the size of eQVzz/h, for the isotope's tabulated quadrupole moment Q (Stone, IAEA, INDC(NDS)-0833, 2021). A site's number counts its element's sites in the structure's order."], "structure": {"cell": {"a": 4.24, "c": 23.44}, "sites": [["Ba", "2g", 0, 0, 0.2018], ["Ca", "1a", 0, 0, 0], ["Ca", "2g", 0, 0, 0.4069], ["Al", "1d", "1/3", "2/3", 0.5], ["Al", "2h", "1/3", "2/3", 0.317], ["Al", "2i", "2/3", "1/3", 0.0823], ["Si", "1f", "2/3", "1/3", 0.5], ["Si", "2h", "1/3", "2/3", 0.098], ["Si", "2i", "2/3", "1/3", 0.3101]], "relaxed_in": "r²SCAN", "starting_structure": "a calculated one, made by putting other elements into a structure from the Materials Project or the Crystallography Open Database and relaxing it with the learned potential PET-OMat"}, "values": {"sites": {"Ba": {"Vzz_1e21_V_per_m2": -4.21, "asymmetry": 0.0, "isotope": "137Ba", "quadrupole_coupling_size_MHz": 24.0, "highest_NQR_line_MHz": 12.0}, "Ca1": {"Vzz_1e21_V_per_m2": 1.26, "asymmetry": 0.0, "isotope": "43Ca", "quadrupole_coupling_size_MHz": 1.24, "highest_NQR_line_MHz": 0.266}, "Ca2": {"Vzz_1e21_V_per_m2": 0.74, "asymmetry": 0.0, "isotope": "43Ca", "quadrupole_coupling_size_MHz": 0.735, "highest_NQR_line_MHz": 0.157}, "Al1": {"Vzz_1e21_V_per_m2": 1.33, "asymmetry": 0.0, "Vzz_axis": "along c", "isotope": "27Al", "quadrupole_coupling_size_MHz": 4.71, "highest_NQR_line_MHz": 1.41}, "Al2": {"Vzz_1e21_V_per_m2": 1.04, "asymmetry": 0.0, "Vzz_axis": "along c", "isotope": "27Al", "quadrupole_coupling_size_MHz": 3.69, "highest_NQR_line_MHz": 1.11}, "Al3": {"Vzz_1e21_V_per_m2": 1.57, "asymmetry": 0.0, "Vzz_axis": "along c", "isotope": "27Al", "quadrupole_coupling_size_MHz": 5.57, "highest_NQR_line_MHz": 1.67}, "Si1": {"Vzz_1e21_V_per_m2": -0.24, "asymmetry": 0.0}, "Si2": {"Vzz_1e21_V_per_m2": -0.4, "asymmetry": 0.0}, "Si3": {"Vzz_1e21_V_per_m2": 0.05, "asymmetry": 0.0}}}, "ground_state": {"method": "r²SCAN", "program": "dft", "energy_above_hull_meV_per_atom": 0, "magnetic_order": "none"}, "notes_on_the_results": {"notes": ["By Löwdin's projections, Al1's p orbital along the axis of Vzz holds 0.87 electrons, and the two across it 0.72 each on average; Al2's p orbital along the axis of Vzz holds 0.85 electrons, and the two across it 0.71 each on average; Al3's p orbital along the axis of Vzz holds 0.79 electrons, and the two across it 0.72 each on average. These counts move charge from anions to cations, so they compare only between sites with like neighbours, and to about 0.03 electron. In our tests an imbalance of under 0.2 electron followed the gradient poorly.", "At Ba, Ca1, Ca2, Si1, Si2 and Si3, a coarser mesh of k-points may change the gradient by up to a quarter, or by 0.04 × 10²¹ V/m² where it is small."]}, "run_times": {"this_property": ["r²SCAN single point with electric field gradients, 2 runs (15 atoms): 10 s (675 k-points) and 10 s (432 k-points) on 16 vCPUs (AMD EPYC).", "r²SCAN single point (15 atoms, 432 k-points): 11 s on 16 vCPUs (AMD EPYC).", "Together these used 8.3 vCPU-minutes."]}}